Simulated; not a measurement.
{"formula": "SiO2", "space_group": "P1", "property": "refractive index and optical absorption", "method": {"name": "r²SCAN by independent particles, moved to HSE06's gap, without excitons, local fields, phonons or spin–orbit coupling", "program": "dft", "known_error": "In our tests on 54 crystals with direct gaps over 1.2 eV, it missed the refractive index measured below the gap by 3% on average, while Abbe numbers were about a quarter too high, and absorption near the edge was often only half the measured."}, "notes": ["The onsets share the error of HSE06's gap. In our tests on 19 crystals other than halides to which it gave over 6 eV, HSE06 missed the measured gap, mostly an edge of absorption, by 0.65 eV on average, and was usually too narrow.", "The remaining notes are on the crystal's structure and ground state.", "The gap in r²SCAN is typically 20 to 30% too narrow, by our tests."], "caution": "The crystal's structure or ground state is in some doubt; see the notes after the results.", "structure": {"cell": {"a": 8.614, "b": 8.653, "c": 16.478, "alpha": 91.14, "beta": 90.11, "gamma": 119.79}, "sites": [["Si", "1a", 0, 0, 0], ["Si", "1a", 0.0088, 0.3514, 0.5942], ["Si", "1a", 0.0187, 0.3397, 0.0716], ["Si", "1a", 0.0308, 0.024, 0.5396], ["Si", "1a", 0.291, 0.0083, 0.2597], ["Si", "1a", 0.2974, 0.6857, 0.3318], ["Si", "1a", 0.3263, 0.6816, 0.8344], ["Si", "1a", 0.3334, 0.0289, 0.7813], ["Si", "1a", 0.3309, 0.0062, 0.0718], ["Si", "1a", 0.3404, 0.6811, 0.5188], ["Si", "1a", 0.3618, 0.6782, 0.0213], ["Si", "1a", 0.3751, 0.0256, 0.5933], ["Si", "1a", 0.6367, 0.6683, 0.7477], ["Si", "1a", 0.6439, 0.3714, 0.8508], ["Si", "1a", 0.6415, 0.3351, 0.3139], ["Si", "1a", 0.6561, 0.7002, 0.2923], ["Si", "1a", 0.6761, 0.6625, 0.5602], ["Si", "1a", 0.6782, 0.3665, 0.0387], ["Si", "1a", 0.6874, 0.3321, 0.5014], ["Si", "1a", 0.695, 0.7016, 0.1048], ["Si", "1a", 0.9663, 0.3547, 0.7808], ["Si", "1a", 0.9669, 1.0022, 0.8126], ["Si", "1a", 0.9815, 0.3415, 0.2582], ["Si", "1a", 0.9881, 0.0307, 0.3524], ["O", "1a", 0.0228, 0.2074, 0.8001], ["O", "1a", 0.0303, 0.3102, 0.1673], ["O", "1a", 0.0613, 0.069, 0.4446], ["O", "1a", 0.0663, 0.2, 0.5906], ["O", "1a", 0.0652, 0.2064, 0.0215], ["O", "1a", 0.1038, 0.9684, 0.2983], ["O", "1a", 0.1113, 0.5452, 0.2879], ["O", "1a", 0.1169, 0.5455, 0.8172], ["O", "1a", 0.1239, 0.9686, 0.7796], ["O", "1a", 0.16, 0.5422, 0.0488], ["O", "1a", 0.1697, 0.9636, 0.5706], ["O", "1a", 0.1661, 0.9652, 0.0116], ["O", "1a", 0.1771, 0.5408, 0.5723], ["O", "1a", 0.2592, 0.9676, 0.1635], ["O", "1a", 0.2683, 0.6808, 0.4285], ["O", "1a", 0.3577, 0.8822, 0.2997], ["O", "1a", 0.3646, 0.8824, 0.8257], ["O", "1a", 0.3818, 0.6589, 0.925], ["O", "1a", 0.4066, 0.0527, 0.6899], ["O", "1a", 0.4101, 0.8791, 0.0451], ["O", "1a", 0.4212, 0.8755, 0.5617], ["O", "1a", 0.4412, 0.2156, 0.8315], ["O", "1a", 0.4418, 0.6388, 0.7702], ["O", "1a", 0.4416, 0.2135, 0.2775], ["O", "1a", 0.4491, 0.635, 0.31], ["O", "1a", 0.4851, 0.2111, 0.0662], ["O", "1a", 0.4971, 0.6306, 0.5136], ["O", "1a", 0.5064, 0.2109, 0.5505], ["O", "1a", 0.4972, 0.6312, 0.0676], ["O", "1a", 0.6316, 0.6104, 0.654], ["O", "1a", 0.6523, 0.2819, 0.4061], ["O", "1a", 0.6679, 0.4193, 0.9464], ["O", "1a", 0.688, 0.5487, 0.8032], ["O", "1a", 0.6949, 0.5412, 0.3118], ["O", "1a", 0.7013, 0.7568, 0.199], ["O", "1a", 0.745, 0.5386, 0.5175], ["O", "1a", 0.7402, 0.5415, 0.0963], ["O", "1a", 0.7785, 0.3016, 0.8231], ["O", "1a", 0.7773, 0.3012, 0.2589], ["O", "1a", 0.7818, 0.8722, 0.3495], ["O", "1a", 0.7856, 0.8755, 0.7617], ["O", "1a", 0.8205, 0.2984, 0.0471], ["O", "1a", 0.8295, 0.8675, 0.5543], ["O", "1a", 0.846, 0.2975, 0.5306], ["O", "1a", 0.8381, 0.8753, 0.0582], ["O", "1a", 0.9315, 0.9543, 0.9072], ["O", "1a", 0.9445, 0.3661, 0.6842], ["O", "1a", 1.0069, 0.212, 0.3185]], "relaxed_in": "r²SCAN", "starting_structure": "a calculated one from the Materials Project"}, "values": {"refractive_index_at_long_wavelengths": 1.46, "electronic_permittivity": 2.12, "refractive_index_at_589_nm": 1.46, "birefringence_at_long_wavelengths": 0.001, "birefringence_at_589_nm": 0.001, "abbe_number": 90, "onset_of_direct_absorption_at_1_per_μm_eV": 9.14, "onset_above_band_gap_eV": 1.59, "onset_of_direct_absorption_at_10_per_μm_eV": 9.55, "direct_absorption_at_589_nm_per_μm": 0, "efficiency_of_an_ideal_solar_cell_0.5_μm_thick_by_direct_absorption_percent": 0.0}, "measured": ["Measured on SiO2 (α-quartz, P3121): electronic permittivity 2.4.", "Measured on SiO2 (phase not stated): electronic permittivity 2.3 (from n squared).", "Measured on SiO2 (amorphous): electronic permittivity 2.25.", "Measured on SiO2 (amorphous): refractive index 1.46 (infrared).", "Measured on SiO2 (quartz, P3121): refractive index 1.553 (at 589.3 nm, 293 K).", "Measured on SiO2 (α-quartz, P3121): refractive index 1.5442 (at 589.2 nm).", "Measured on SiO2 (quartz, P3121): size of the birefringence 0.009 (approximate value).", "Measured on SiO2 (phase not stated): size of the birefringence 0.009."], "ground_state": {"method": "r²SCAN", "program": "dft", "energy_above_hull_meV_per_atom": 7, "magnetic_order": "none"}, "notes_on_the_results": {"notes": ["Every transition is moved up by 1.16 eV, which makes the least direct gap 7.55 eV, as in HSE06. That is also its band gap, to within 0.02 eV.", "The transition across r²SCAN's least direct gap, at Γ, is forbidden or nearly so: its Kane energy 2|p|²/m is under 0.01 eV. The first transition at that point whose mean Kane energy is 1 eV or more lies 1.63 eV higher.", "Direct absorption that is under 1 per μm, but can still matter in a thick piece, begins at the least direct gap of 7.55 eV.", "The polarisations' onsets lie close together: their spread, from where one reaches 1 per μm to where all do, is 0.03 eV.", "Up to 15 eV, the mean ε₂, smoothed by 0.1 eV, has a peak of 2.7 at 12.1 eV.", "The remaining notes are on the crystal's structure and ground state.", "The crystal lies 7 meV per atom above another structure of this formula, a measured one (COD 9005017) in space group P3_221."]}, "run_times": {"this_property": ["HSE06 single point with band energies (72 atoms, 4 k-points, bands at 5 k-points): 51 s on 32 vCPUs (AMD EPYC).", "r²SCAN single point with independent-particle optics (72 atoms, 24 k-points, 12-point k-mesh for the optics, 430 bands, k·p interpolation between the k-points): 93 s on 16 vCPUs (AMD EPYC).", "r²SCAN single point with independent-particle optics (72 atoms, 24 k-points, 1 k-point for the optics, 151 empty bands): 89 s on 16 vCPUs (AMD EPYC).", "Together these used 76 vCPU-minutes."]}}